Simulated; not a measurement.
{"formula": "Ca2MnSbO6", "space_group": "P-1", "property": "orbital make-up of the electronic states", "method": {"name": "r²SCAN+U (U = 1.7 eV on Mn), with Löwdin's projections of the states", "program": "our DFT code", "known_error": "In our tests on eleven compounds of Cr to Ni, VASP's U, which acts on other orbitals than our DFT code's, gave the d states 1 to 9 points more of the valence edge, in one made the lowest empty state another band's, and moved the d states' centre up by up to 0.4 eV and the anion's p down by up to 0.6 in the five where those were compared, while another choice of orbitals often changes a share by 10 to 60% of itself."}, "notes": ["Our DFT code projects the states on free atoms' orbitals, made orthogonal by Löwdin's method, and our own script averages over energy, so counts and shares are approximate.", "A shell's centre is the mean energy of the middle 80% of its filled states, over all its element's atoms, and its marks are the means around their 10% and 90% points. Its count includes its share of the bonds, so a formally empty shell has one too.", "What a shell has below the lowest energy that is counted, as in the 2s bands of N, O and F, is left out, so its count can be short.", "Energies are from the valence-band top, and states are counted down to −12 eV, or −17 for Sb 5s. A shell may have gaps between its marks, so its centre is a mean and needn't be a level. Weight in a distant band can pull a mark far out, and the centre too.", "The U lowers the filled states of the shell that it acts on and raises the empty ones, so these figures depend on its size.", "The shares of the highest filled and the lowest empty state are means over any states that are degenerate with them. Those within 0.3 eV can differ, since a flatter band nearby can outweigh that state.", "The rest of the states lies in shells that aren't named, such as most elements' outer s, or in no orbital, as between the atoms. Most metals' empty p shells aren't projected on, so their neighbours' counts and shares take in part of that weight.", "The empty d shell of Ca is projected on for the shares, and not for the counts.", "The d shell of Ca is wide enough to take in part of the neighbours' states, so its weight in the filled states can be too high.", "These states are calculated without spin–orbit coupling, which would split Sb 5p.", "The remaining notes are on the crystal's structure and ground state.", "In our tests on oxides, the gap in r²SCAN with a U missed measured ones by 0.5 eV on average, and was about as often too wide as too narrow.", "r²SCAN+U can choose the wrong magnetic order, or give one to a crystal that really has none."], "caution": "The crystal's structure or ground state is in some doubt; see the notes after the results.", "values": {"filled_shells": {"Mn 3d": {"electrons_per_atom": 4.9, "centre_eV": -3.43, "lower_mark_eV": -5.4, "upper_mark_eV": -0.7}, "Sb 5s": {"electrons_per_atom": 0.7, "centre_eV": -8.42, "lower_mark_eV": -8.7, "upper_mark_eV": -6.5}, "Sb 5p": {"electrons_per_atom": 1.1, "centre_eV": -5.15, "lower_mark_eV": -6.0, "upper_mark_eV": -2.8}, "O 2p": {"electrons_per_atom": 5.2, "centre_eV": -2.67, "lower_mark_eV": -5.6, "upper_mark_eV": -1.1}}, "shares_within_0.3_eV_of_the_valence_band_top_percent": {"O 2p": 54, "Mn 3d": 37, "Ca 3d": 1, "Sb 5p": 1, "Sb 5s": 1, "the rest": 5}, "shares_within_0.3_eV_of_the_conduction_band_bottom_percent": {"Mn 3d": 50, "O 2p": 34, "Sb 5s": 6, "Ca 3d": 1, "Sb 5p": 1, "the rest": 9}, "shares_of_the_highest_filled_state_percent": {"O 2p": 58, "Mn 3d": 35, "Sb 5s": 1, "Ca 3d": 1, "the rest": 5}, "shares_of_the_lowest_empty_state_percent": {"Mn 3d": 48, "O 2p": 34, "Sb 5s": 8, "Ca 3d": 1, "the rest": 9}}, "structure": {"cell": {"a": 5.502, "b": 5.644, "c": 7.573, "alpha": 89.55, "beta": 89.63, "gamma": 85.88}, "sites": [["Ca", "2i", 0.0021, 0.5518, 0.2498], ["Ca", "2i", 0.4838, 0.0514, 0.249], ["Mn", "1a", 0, 0, 0], ["Mn", "1h", 0.5, 0.5, 0.5], ["Sb", "1b", 0, 0, 0.5], ["Sb", "1e", 0.5, 0.5, 0], ["O", "2i", 0.0935, 0.0288, 0.7537], ["O", "2i", 0.184, 0.2772, 0.4508], ["O", "2i", 0.219, 0.3143, 0.0438], ["O", "2i", 0.2961, 0.802, 0.0469], ["O", "2i", 0.3027, 0.7921, 0.4493], ["O", "2i", 0.4085, 0.5343, 0.7455]], "relaxed_in": "r²SCAN+U (U = 1.7 eV on Mn)", "starting_structure": "a calculated one from the Materials Project"}, "ground_state": {"method": "r²SCAN+U", "program": "our DFT code", "energy_above_hull_meV_per_atom": 0, "magnetic_order": "antiferromagnetic"}, "notes_on_the_results": {"notes": ["The remaining notes are on the crystal's structure and ground state.", "The electrons with a U may settle in several states, and this is the lowest that a search found in this cell."]}, "run_times": {"this_property": ["Our DFT code, r²SCAN+U single point with density of states, 2 runs (40 atoms, 48 k-points, 448-point k-mesh for the density of states, spin-polarised): 3.7 min each on 16 vCPUs (AMD EPYC).", "Of these, the runs added for the analysis of the shells (methods run: r²SCAN+U) used 59 vCPU-minutes.", "Of these, the runs added for the analysis of the band edges (methods run: r²SCAN+U) used 59 vCPU-minutes.", "A calculation may also rest on runs that weren't added for it."]}}